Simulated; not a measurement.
{"formula": "Cu13CrGe3S16", "space_group": "P-43n", "property": "electric field gradients and quadrupole couplings", "method": {"name": "r²SCAN", "program": "dft", "known_error": "In our tests on 74 crystals, none a known magnet or with a U, 83 quadrupole couplings lay typically 10% from the measured ones, but small ones can be far off, and in four salts with nearly degenerate d orbitals Fe's Mössbauer splittings were mostly 1.6 to 3 times too large."}, "notes": ["The gradients are for atoms at rest. Vzz is the tensor's principal value of largest size. A coupling is the size of eQVzz/h, for the isotope's tabulated quadrupole moment Q (Stone, IAEA, INDC(NDS)-0833, 2021). A site's number counts its element's sites in the structure's order.", "The gradients are those of the magnetic state, whose order, uneven filling of the orbitals or slight distortion can give a site a gradient or an asymmetry that the structure's symmetry forbids. Where it makes a site's atoms differ, the largest is given. An NQR line leaves out the hyperfine field of that order, which would split it.", "The remaining notes are on the crystal's structure and ground state.", "r²SCAN can give a metal moments that are too large, or that the real one lacks, and can choose the wrong order."], "caution": "Some of these results are doubtful; see the notes after them.", "values": {"sites": {"Cu1": {"Vzz_1e21_V_per_m2": -0.72, "asymmetry": 0.0, "Vzz_axis": "along ⟨100⟩", "isotope": "63Cu", "quadrupole_coupling_size_MHz": 3.84, "highest_NQR_line_MHz": 1.92}, "Cu2": {"Vzz_1e21_V_per_m2": 5.03, "asymmetry": 0.0, "Vzz_axis": "along ⟨111⟩ (towards a neighbouring S)", "isotope": "63Cu", "quadrupole_coupling_size_MHz": 26.8, "highest_NQR_line_MHz": 13.4}, "Cu3": {"Vzz_1e21_V_per_m2": 7.29, "asymmetry": 0.46, "Vzz_axis": "at 39° to its shortest bond (to S)", "isotope": "63Cu", "quadrupole_coupling_size_MHz": 38.8, "highest_NQR_line_MHz": 20.1}, "Cr": {"Vzz_1e21_V_per_m2": 0.0}, "Ge": {"Vzz_1e21_V_per_m2": 0.27, "asymmetry": 0.0, "isotope": "73Ge", "quadrupole_coupling_size_MHz": 1.3, "highest_NQR_line_MHz": 0.217}, "S1": {"Vzz_1e21_V_per_m2": 1.13, "asymmetry": 0.0, "isotope": "33S", "quadrupole_coupling_size_MHz": 1.9, "highest_NQR_line_MHz": 0.95}, "S2": {"Vzz_1e21_V_per_m2": 12.0, "asymmetry": 0.09, "isotope": "33S", "quadrupole_coupling_size_MHz": 20.1, "highest_NQR_line_MHz": 10.1}}}, "structure": {"cell": {"a": 10.505}, "sites": [["Cu", "6c", 0.25, 0.5, 0], ["Cu", "8e", 0.251, 0.251, 0.251], ["Cu", "12f", 0.2557, 0, 0], ["Cr", "2a", 0, 0, 0], ["Ge", "6d", 0.25, 0, 0.5], ["S", "8e", 0.3795, 0.3795, 0.3795], ["S", "24i", 0.1226, 0.3734, 0.6287]], "relaxed_in": "r²SCAN", "starting_structure": "a measured one from the Crystallography Open Database"}, "ground_state": {"method": "r²SCAN", "program": "dft", "energy_above_hull_meV_per_atom": 1, "magnetic_order": "ferromagnetic", "kind_of_order_is_decided_in_this_method": false}, "notes_on_the_results": {"notes": ["By Löwdin's projections, Cu1's d orbitals hold 9.74 electrons, and dxy + dx²−y² − (dxz + dyz)/2 − dz² is 0.00, with z along the axis of Vzz; Cu2's d orbitals hold 9.73 electrons, and dxy + dx²−y² − (dxz + dyz)/2 − dz² is +0.02, with z along the axis of Vzz; Cu3's d orbitals hold 9.71 electrons, and dxy + dx²−y² − (dxz + dyz)/2 − dz² is +0.10, with z along the axis of Vzz. These counts move charge from anions to cations, so they compare only between sites with like neighbours, and to about 0.03 electron. A positive imbalance makes Vzz more positive, but uneven p orbitals, which aren't counted, often outweigh it.", "At Ge, S1 and S2, a coarser mesh of k-points may change the gradient by up to a quarter, or by 0.04 × 10²¹ V/m² where it is small.", "The remaining notes are on the crystal's structure and ground state.", "The magnetic order is undecided, since the lowest states are too close to rank with confidence."]}, "run_times": {"this_property": ["r²SCAN single point with electric field gradients, 4 runs (66 atoms, spin-polarised): from 11 min to 16 min (both of those: 54 k-points) on 16 vCPUs (AMD EPYC), summing to 50 min.", "r²SCAN single point (66 atoms, 5×5×5 k-mesh, spin-polarised): 15 min on 16 vCPUs (AMD EPYC).", "Together these used 17 vCPU-hours."]}}